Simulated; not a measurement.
{"formula": "C12H22N4O2", "space_group": "Fdd2", "property": "spin–orbit splittings at the band edges", "method": {"name": "r²SCAN with spin–orbit coupling", "program": "dft", "known_error": "In our tests on 11 semiconductors with no atom heavier than tellurium, r²SCAN's split-off energies were typically 5% under the measured ones (in Carrier and Wei, arXiv:cond-mat/0403409), while its gaps are usually too narrow, and its spin splittings have had only one test against measurement (Sakano et al., arXiv:1205.3005)."}, "notes": ["The bands, and so the gap, were made self-consistent with spin–orbit coupling, with no atom moved.", "Coordinates of k are in the reciprocal axes of the conventional cell.", "The remaining notes are on the crystal's structure and ground state.", "In a crystal of molecules, the gap in r²SCAN+rVV10 was typically 35 to 45% narrower than by G₀W₀ in our tests."], "values": {"r²SCAN_gap_without_the_coupling_eV": 3.04, "r²SCAN_gap_with_the_coupling_eV": 3.04, "valence_top_at": "zone-boundary point k = (0.5, 0.5, 0.5)", "conduction_bottom_at": "zone-boundary point k = (1, 0, 0)", "valence_spin_splitting_meV": 0, "valence_spin_splitting_coefficient_α_eV_Å": "under 0.05", "conduction_spin_splitting_meV": 0}, "structure": {"cell": {"a": 15.702, "b": 28.167, "c": 6.034}, "sites": [["C", "16b", 0.0236, 0.1841, 0], ["C", "16b", 0.0445, 0.4945, 0.0544], ["C", "16b", 0.0461, 0.4943, 0.8114], ["C", "16b", 0.0325, 0.1006, 0.0409], ["C", "16b", 0.0569, 0.1341, 0.6847], ["C", "16b", 0.0589, 0.2296, 0.9023], ["H", "16b", -0.0107, 0.1308, 0.6352], ["H", "16b", 0.0361, 0.4047, 0.509], ["H", "16b", 0.0454, 0.3167, 0.4633], ["H", "16b", 0.0207, 0.2594, 0.9624], ["H", "16b", 0.0305, 0.1853, 0.1805], ["H", "16b", 0.0417, 0.1053, 0.2193], ["H", "16b", 0.0542, 0.2297, 0.7225], ["H", "16b", 0.0664, 0.0686, -0.01], ["H", "16b", 0.0864, 0.1629, 0.5913], ["H", "16b", 0.0872, 0.488, 0.3748], ["H", "16b", 0.0894, 0.1012, 0.6387], ["O", "16b", 0.1015, 0.4875, 0.6689], ["N", "16b", 0.0664, 0.1414, 0.9225], ["N", "16b", 0.102, 0.4876, 0.2086]], "relaxed_in": "r²SCAN+rVV10", "starting_structure": "a measured one from the Crystallography Open Database"}, "ground_state": {"method": "r²SCAN+rVV10", "program": "dft", "energy_above_hull_meV_per_atom": 184, "magnetic_order": "none"}, "notes_on_the_results": {"notes": ["Without the coupling, neither edge is a threefold level that lies clear of the other bands, so no split-off energy is given.", "Spins at the valence edge: the band's two branches lie within 1 meV of each other. Near the zone-boundary point k = (0.5, 0.5, 0.5) they have no splitting that is linear in k, or one with a coefficient under 0.05 eV Å.", "Spins at the conduction edge: the band's two branches lie within 1 meV of each other. At the zone-boundary point k = (1, 0, 0) the level is fourfold, or nearly, so no one linear coefficient describes it.", "The remaining notes are on the crystal's structure and ground state.", "Its volume ends 7% smaller than in the measured structure from which it began. The calculation leaves out thermal and zero-point expansion."]}, "run_times": {"this_property": ["r²SCAN single point, 2 runs (80 atoms): 8 s (20 k-points) and 31 s (80 k-points) on 16 vCPUs.", "r²SCAN single point with band energies, 3 runs (80 atoms, 20 k-points): from 13 s (bands at 10 k-points) to 67 s (bands at 30 k-points) on 16 vCPUs, summing to 2.1 min.", "r²SCAN+SOC single point with band energies (80 atoms, 20 k-points, with a search for the band edges over many further k-points): 98 s on 16 vCPUs (AMD EPYC).", "Together these used 71 vCPU-minutes."]}}